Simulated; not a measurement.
{"formula": "RbNa2YCl6", "space_group": "R3", "property": "spin–orbit splittings at the band edges", "method": {"name": "r²SCAN with spin–orbit coupling", "program": "dft", "known_error": "In our tests on 11 semiconductors with no atom heavier than tellurium, r²SCAN's split-off energies were typically 5% under the measured ones (in Carrier and Wei, arXiv:cond-mat/0403409), while its gaps are usually too narrow, and its spin splittings have had only one test against measurement (Sakano et al., arXiv:1205.3005)."}, "notes": ["The bands, and so the gap, were made self-consistent with spin–orbit coupling, with no atom moved.", "Coordinates of k are in the reciprocal axes of the conventional cell.", "The remaining notes are on the crystal's structure and ground state.", "The gap of a halide in r²SCAN+rVV10 is typically 25 to 35% too narrow, by our tests."], "structure": {"cell": {"a": 7.098, "c": 19.275}, "sites": [["Rb", "3a", 0, 0, 0], ["Na", "3a", 0, 0, 0.2048], ["Na", "3a", 0, 0, 0.7224], ["Y", "3a", 0, 0, 0.5278], ["Cl", "9b", 0.0137, 0.3421, 0.1247], ["Cl", "9b", 0.0974, 0.7451, 0.284]], "relaxed_in": "r²SCAN+rVV10", "starting_structure": "a calculated one from the Alexandria database"}, "values": {"r²SCAN_gap_without_the_coupling_eV": 5.81, "r²SCAN_gap_with_the_coupling_eV": 5.78, "valence_top_at": "near k = (0, 0.36, 0.64)", "conduction_bottom_at": "near k = (0.36, −0.08, 0.19)", "valence_spin_splitting_meV": 16, "conduction_spin_splitting_meV": 27}, "ground_state": {"method": "r²SCAN+rVV10", "program": "dft", "energy_above_hull_meV_per_atom": 36, "magnetic_order": "none"}, "notes_on_the_results": {"notes": ["Without the coupling, neither edge is a threefold level that lies clear of the other bands, so no split-off energy is given.", "Spins at the valence edge: the band's two branches lie 16 meV apart. The edge lies 0.184 Å⁻¹ from the zone-boundary point k = (0, 0.5, 1), where time reversal makes them meet, and 14 meV higher than the band there. The mean of the two branches is higher at the edge too, and without the coupling the edge already lies 0.17 Å⁻¹ from that point. So it has been moved by something besides the splitting, and no linear coefficient describes it. Close to that point the band's branches part by 2αk, with α of 0.07 eV Å roughly along [1 3 0], under 0.05 roughly along [3 1 2], and next to nothing at right angles to both, which doesn't count as the edge's.", "Spins at the conduction edge: the band's two branches lie 27 meV apart. The edge is a valley away from the k-points at which time reversal makes them meet, so it has no linear coefficient. Of such points the band comes nearest to the edge at the zone-boundary point k = (0.5, 0, 0.5), 19 meV higher, near which its branches part by 2αk, with α of 0.14 eV Å roughly along [3 2 0] and next to nothing across it."]}, "run_times": {"this_property": ["r²SCAN single point, 2 runs (10 atoms): 15 s (50 k-points) and 17 s (162 k-points) on 4 vCPUs (Intel Xeon).", "r²SCAN single point with band energies, 2 runs (10 atoms, 50 k-points): 24 s (bands at 45 k-points) and 34 s (bands at 42 k-points) on 4 vCPUs (Intel Xeon).", "r²SCAN+SOC single point with band energies (10 atoms, 50 k-points, with a search for the band edges over many further k-points): 21 s on 16 vCPUs (Intel Xeon).", "Together these used 12 vCPU-minutes."]}}